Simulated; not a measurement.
{"fragment": "CH2CHCH2", "formula": "C3H5", "covered_by": "SiCl*, 10 in the cell, or 8.5 a nm²", "face": "CoSi(100)", "about": "Part of a network of reactions for the thermal atomic layer deposition of CoSi on itself. The slab was cut from the crystal at rev-vdW-DF2's lattice (a = 4.419 Å), and is 7.5 Å thick, with its lowest 50% of atoms held and Co and Si outermost. In rev-vdW-DF2 it had the lowest surface energy, by only 1 to 3%, of 29 endings of 6 low-index faces that aren't polar, each in its smallest cell, at chemical potentials midway between those of the film's equilibria with its two neighbouring solids. In rev-vdW-DF2's tests of this slab with Cl, CO and an adatom, a finer k-mesh than the energies' moved an energy of adsorption by up to 0.008 eV (0.5%), a wider cell (where the site was the same) by 0.005 eV (0.3%), and more held layers by 0.01 eV (0.7%), where the percentages are of those energies' mean size. The clean slab has no moment in rev-vdW-DF2, but r²SCAN+rVV10 has a magnetic state that is 20 meV an atom lower, which isn't used.", "method": "Plane-wave PAW DFT in our DFT code. rev-vdW-DF2 made the structures and vibrations, from starts that learned potentials proposed, and r²SCAN+rVV10, optB88-vdW and RPBE are single points on those structures. optB88-vdW is close kin to rev-vdW-DF2, so their agreement shows little. RPBE has no dispersion, so it binds large fragments too weakly, to the slab and to each other. A star marks what is adsorbed. Energies are electronic, with no zero-point energy unless they say so. PET-MAD ran with D3 dispersion. The slab is Co48Si48, with its lowest 48 atoms held, in a cell of 1.17 nm² by 27.5 Å, with a dipole correction. Its k-mesh is 2×2 shifted for structures and 3×3 for energies, which are extrapolated from a Gaussian smearing of 0.2 eV. Each energy had a search for lower electronic states. rev-vdW-DF2's also tested for a magnet, and the other methods have spin only where it found one. In a bond or a structure the slab's atoms are marked (s) and the layer's (l), and z is from the slab's highest atom under the layer alone. Atoms count as bonded within 1.22 times the sum of their covalent radii plus 0.1 Å, and hollows of different stacking aren't told apart. Wavenumbers are with the slab held still, so by the reduced mass the stretch of a bond to one of its atoms is too low, by up to about half where that atom is much the lighter. The layer is held still too, so the stretch of a heavy atom's bond to one of its light atoms can be several times too low. The layer's copies are spectators, and whatever the equation names is added to them. Every structure has that same count, which stay whole on the slab but are arranged anew, and its energy is taken against the layer alone, as its own search arranged it, which needn't be the lowest way. What is added can squeeze the spectators into the rest of a small cell, which can cost more than on a wide face at this coverage. Only a metal atom that is added, bare or in a complex, may bond to spectators, and not if one of its ligands is their like. Any other bond to one counts as another species, and so as another step. Whether such a layer would form, or last at a process's temperature, isn't tested here.", "the_layer_alone_in_rev-vdW-DF2": {"copies_by_their_bonds": {"Si to 2 Co and 3 Si": 4, "Si to 1 Co and 1 Si": 3, "Si to 2 Co and 2 Si": 2, "Si to 1 Co and 2 Si": 1}, "contacts_of_bonding_length_between_copies": {"Si–Si": 7}}, "known_errors": ["Against 9 binding energies of H, O and small molecules on Ru, Rh and Ir, derived from measurements, the mean absolute error was 0.33 eV (29% of the mean size) in rev-vdW-DF2, 0.49 (43%) in r²SCAN+rVV10, 0.33 (29%) in optB88-vdW and 0.29 (25%) in RPBE. In rev-vdW-DF2, all of them were too strong. RPBE's error is mostly that of NH₃ and two alkanes, which it binds too weakly or not at all. In rev-vdW-DF2, 7 differences between them of over 0.2 eV (0.61 on average) were 25% off, and 100% had the right sign. So rev-vdW-DF2 missed our pass mark (0.2 eV and 25%, with differences under 50% off and 85% right in sign). Trends between faces are barely tested. No measured case had a halogen, a precursor or a large ligand, or was on Mo or a compound.", "That check is of clean faces. Among spectators only two values were checked, water's binding among O on Ru and CO's barrier to burning among O on Rh (with 0.44 of a layer, against the measured 0.5), and the mean absolute error was 0.18 eV (20% of the mean size) in rev-vdW-DF2, 0.33 (37%) in r²SCAN+rVV10, 0.18 (21%) in optB88-vdW and 0.27 (30%) in RPBE. These are too few for a pass.", "A lower arrangement may exist. A fragment that is no step's reactant has seldom had such a start.", "Of 161 random states and tops on covered faces, a search twice as long from another seed found one lower by over 0.1 eV for 29 (18%), by 1.12 eV at most, and only a higher one for 25. It found one for 1 of the 2 that had none.", "In 14 random cases with no spin in the narrower cells, VASP's r²SCAN+rVV10 gave the saddles' heights over their two ends within 0.008 eV of this program's on average (1.0% of their mean size), and 0.04 eV at worst."], "search": "The learned potential PET-MAD relaxed 56 starts, and then 32 changes to the lowest. One more had DFT's state on the clean face, held while the spectators settled. Some were set aside, as a spectator broke up (22 starts); a spectator rose out of contact with the slab (4 starts); it bonded to a spectator (1 start). Another learned potential relaxed the lowest again. DFT relaxed 6 of the proposed structures.", "reaction": "3 CH4(g) → CH2CHCH2* + 3.5 H2(g)", "its_energy_eV": {"covered": {"rev-vdW-DF2": 4.09, "r²SCAN+rVV10": 4.61, "optB88-vdW": 3.92, "RPBE": 4.61, "range": "0.69 eV, 16% of their mean size (0.69 eV without RPBE)", "signs": "agree"}, "clean": {"rev-vdW-DF2": 1.83, "r²SCAN+rVV10": 2.02, "optB88-vdW": 1.83, "RPBE": 2.9}}, "rise_from_the_clean_face_eV": {"rev-vdW-DF2": 2.26, "optB88-vdW": 2.09, "RPBE": 1.72, "range": "0.54 eV, 27% of their mean size (0.17 eV without RPBE)", "signs": "agree"}, "in_rev-vdW-DF2": {"bonded": "it lies clear of the slab", "bonded_on_the_clean_face": "C to 1 Si; C to 1 Co (×2)", "bonds_to_the_slab_Å": "none, and the nearest contact is 5.49 Å", "own_bonds_Å": {"C1–H2": 1.09, "C1–H3": 1.09, "C1–C4": 1.38, "C4–H5": 1.09, "C4–C6": 1.38, "C6–H7": 1.09, "C6–H8": 1.09}, "bader_charge_e": 0.17, "bader_charges_e": {"C1": -0.04, "H2": 0.05, "H3": 0.04, "C4": 0.02, "H5": 0.04, "C6": -0.04, "H7": 0.04, "H8": 0.05}, "work_function_eV": {"the_layer_alone": 5.46, "with_it": 5.01}, "moment_of_the_cell_μB": 0.8, "wavenumbers_cm-1": "29 42 55 77 89 108 421 500 552 834 853 915 989 1017 1215 1248 1388 1476 1489 3050 3052 3055 3150 3152", "to_the_nearest_spectators_Å": ["H2–Cl(l) 3.24", "H2–Cl(l) 3.32", "C1–Cl(l) 3.36"], "structure_Å": "C1 0.00 0.00 5.96; H2 -1.02 -0.36 5.81; H3 0.74 -0.71 6.32; C4 0.35 1.31 5.69; H5 -0.43 1.99 5.31; C6 1.62 1.82 5.85; H7 2.44 1.18 6.21; H8 1.86 2.86 5.62; Cl(l) -2.04 -2.65 3.75; Cl(l) -2.50 0.63 3.01; Cl(l) 0.91 -1.30 3.00"}, "notes": ["CH2CHCH2* is bound differently on the clean face (C to 1 Si; C to 1 Co (×2)), so the two faces' values are of unlike states."], "doubts": ["Some of these results are doubtful; see the notes after them."], "notes_on_the_results": {"doubts": ["CH2CHCH2* has a moment, but r²SCAN+rVV10 would make the whole slab a magnet. So that method ran without spin, and its energy includes rev-vdW-DF2's change with spin, of -0.18 eV.", "CH2CHCH2* had the program's warning on its electronic state: cancelled moments.", "In rev-vdW-DF2 1 of 6 starts of CH2CHCH2* didn't stay as they were. The lowest of those bonded to a spectator, or changed or pushed off one, 0.09 eV below the given state, which may be short-lived."]}, "run_times": ["a search for a fragment's layers with the learned potential PET-MAD (132 atoms): 4,840 s on 16 vCPUs (AMD EPYC).", "anneals by molecular dynamics, and relaxations with a learned potential, and not DFT (116 atoms): 110 s on one shared H100.", "relaxations with a learned potential, and not DFT, 2 runs (116 to 124 atoms): 1 to 2 s each on one shared H100.", "rev-vdW-DF2 relaxation of a slab in our DFT code, 11 runs (116 to 124 atoms): 95 to 1,141 s each on 16 vCPUs (AMD EPYC, Intel Xeon).", "rev-vdW-DF2 single point on a slab in our DFT code, with a search for lower electronic states, 5 runs (116 to 124 atoms): 65 to 979 s each on 16 vCPUs (AMD EPYC, Intel Xeon).", "a search for a fragment's poses with the learned potential PET-MAD (104 atoms): 792 s on 16 vCPUs (AMD EPYC).", "a search for a fragment's poses among spectators with the learned potential PET-MAD (124 atoms): 1,066 s on 16 vCPUs (Intel Xeon).", "a search for spectators' places around a held fragment with the learned potential PET-MAD (124 atoms): 214 s on 16 vCPUs (AMD EPYC).", "r²SCAN+rVV10 single point on a slab in our DFT code, with a search for lower electronic states, 2 runs (116 to 124 atoms): 234 to 282 s each on 16 vCPUs (AMD EPYC, Intel Xeon).", "optB88-vdW single point on a slab in our DFT code, with a search for lower electronic states (116 atoms): 122 s on 16 vCPUs (Intel Xeon).", "RPBE single point on a slab in our DFT code, with a search for lower electronic states (116 atoms): 76 s on 16 vCPUs (AMD EPYC).", "rev-vdW-DF2 force constants of an adsorbate by finite differences in our DFT code, 2 runs (124 atoms): 1,703 to 1,996 s each on 16 vCPUs (Intel Xeon).", "rev-vdW-DF2 single point on a slab in our DFT code, with a search for lower electronic states (124 atoms): 477 s on 32 vCPUs (Intel Xeon).", "optB88-vdW single point on a slab in our DFT code, with a search for lower electronic states (124 atoms): 290 s on 32 vCPUs (Intel Xeon).", "RPBE single point on a slab in our DFT code, with a search for lower electronic states (124 atoms): 681 s on 32 vCPUs (Intel Xeon)."]}